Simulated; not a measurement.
{"formula": "In3Se4", "space_group": "C2/m", "property": "electric field gradients and quadrupole couplings", "method": {"name": "r²SCAN+rVV10", "program": "dft", "known_error": "In our tests on 74 crystals, 83 quadrupole couplings of various elements lay typically 10% from the measured ones, and within 25% four times in five, though small ones can be far off."}, "notes": ["The gradients are for atoms at rest. Vzz is the tensor's principal value of largest size. A coupling is the size of eQVzz/h, for the isotope's tabulated quadrupole moment Q (Stone, IAEA, INDC(NDS)-0833, 2021). A site's number counts its element's sites in the structure's order.", "Spin–orbit coupling is left out, which can move the gradients at and beside In. In our tests it moved some heavy elements' by next to nothing, and Bi's in Bi₂Se₃ by over half."], "caution": "Some of these results are doubtful; see the notes after them.", "structure": {"cell": {"a": 14.485, "b": 3.972, "c": 6.841, "beta": 113.22}, "sites": [["In", "2a", 0, 0, 0], ["In", "4i", 0.2698, 0, 0.289], ["Se", "4i", 0.1241, 0, 0.4575], ["Se", "4i", 0.3609, 0, 0.0048]], "relaxed_in": "r²SCAN+rVV10", "starting_structure": "a calculated one from the Alexandria database"}, "values": {"sites": {"In1": {"Vzz_1e21_V_per_m2": 5.79, "asymmetry": 0.19, "Vzz_axis": "at 86° to its shortest bond (to Se)", "isotope": "115In", "quadrupole_coupling_size_MHz": 108, "highest_NQR_line_MHz": 17.9}, "In2": {"Vzz_1e21_V_per_m2": 1.55, "asymmetry": 0.65, "Vzz_axis": "at 48° to its shortest bond (to Se)", "isotope": "115In", "quadrupole_coupling_size_MHz": 29.0, "highest_NQR_line_MHz": 4.66}, "Se1": {"Vzz_1e21_V_per_m2": 6.7, "asymmetry": 0.98}, "Se2": {"Vzz_1e21_V_per_m2": -9.02, "asymmetry": 0.62}}}, "ground_state": {"method": "r²SCAN+rVV10", "program": "dft", "energy_above_hull_meV_per_atom": 50, "magnetic_order": "none"}, "notes_on_the_results": {"notes": ["By Löwdin's projections, In1's p orbital along the axis of Vzz holds 0.45 electrons, and the two across it 0.48 each on average; In2's p orbital along the axis of Vzz holds 0.52 electrons, and the two across it 0.53 each on average. These counts move charge from anions to cations, so they compare only between sites with like neighbours, and to about 0.03 electron. In our tests an imbalance of under 0.2 electron followed the gradient poorly.", "At Se1 and Se2, a coarser mesh of k-points may change the gradient by up to a quarter, or by 0.04 × 10²¹ V/m² where it is small.", "Where the asymmetry is near 1, Vzz's sign and axis say little.", "The remaining notes are on the crystal's structure and ground state.", "Another structure of this formula, one from Alexandria in space group R-3m, lies 38 meV per atom below the crystal."]}, "run_times": {"this_property": ["r²SCAN+rVV10 single point with electric field gradients, 2 runs (7 atoms): 18 s (1,024 k-points) and 24 s (2,160 k-points) on 16 vCPUs (AMD EPYC).", "r²SCAN+rVV10 single point (7 atoms, 512 k-points): 15 s on 16 vCPUs (AMD EPYC).", "Together these used 15 vCPU-minutes."]}}